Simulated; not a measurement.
{"formula": "Sc2NbC2", "space_group": "R-3m", "property": "magnetic moments under pressure", "method": {"name": "r²SCAN, from cells of slightly less and more volume with the shape and atoms relaxed, at 0 K", "program": "dft", "known_error": "In our tests of r²SCAN on three strongly magnetic metals, the net moment's fall with pressure was within 12% of the measured one in two of them, but three times too small in YFe₂, and in 29 crystals whose d ln m/d ln V was 1 or more, another meta-GGA found no magnetic order in half, and typically differed by a factor of two in the rest."}, "caution": "The crystal's structure or ground state is in some doubt; see the notes after the results.", "values": {"log_moment_slope_with_log_volume": -0.57, "hydrostatic_bulk_modulus_GPa": 125}, "structure": {"cell": {"a": 3.231, "c": 24.425}, "sites": [["Sc", "6c", 0, 0, 0.2298], ["Nb", "3a", 0, 0, 0], ["C", "6c", 0, 0, 0.3862]], "relaxed_in": "r²SCAN", "starting_structure": "a guess, made by putting other elements into another crystal's structure, and relaxing or resizing it with learned potentials"}, "ground_state": {"method": "r²SCAN", "program": "dft", "energy_above_hull_meV_per_atom": 23, "magnetic_order": "antiferromagnetic"}, "notes_on_the_results": {"notes": ["With 2% less and more volume (steps of 0.02 in ln V), and the shape and atoms relaxed, in the same magnetic order, the pressure changes by +2.64 and −2.35 GPa, which is a bulk modulus of 125 GPa. Each 1% of volume changes a by 0.26% and c by 0.47%.", "The integral of the spin density's size, which is 0.16 μB per atom, changes by +0.86% when squeezed and by −1.41% when stretched, so d ln m/d ln V is −0.57.", "The remaining notes are on the crystal's structure and ground state.", "The crystal lies 23 meV per atom above another structure of this formula, one from our own calculations in space group P-3m1.", "Only some starts reach its moments, and DFT often gives such a metal moments that the real one lacks, so this one's may not be real."]}, "run_times": {"this_property": ["r²SCAN relaxation in a fixed cell, 5 runs (5 atoms, 1,250 k-points, spin-polarised): from 29 s (2 steps) to 45 s (4 steps) on 16 vCPUs (Intel Xeon), summing to 3.3 min."]}}